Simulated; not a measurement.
{"formula": "K4TlCl5", "space_group": "I4/m", "property": "band gap under pressure", "method": {"name": "r²SCAN+rVV10, from cells of slightly less and more volume with the shape and atoms relaxed, at 0 K", "program": "dft", "known_error": "In our tests of r²SCAN on nine mostly stiff crystals without moments, the gap's dE/d ln V was on average 1.0 eV from the measured one and its dE/dP 7 meV per GPa, though a soft crystal's error per GPa can be many times that."}, "notes": ["The slopes leave out spin–orbit coupling, which can change them.", "The remaining notes are on the crystal's structure and ground state.", "Without spin–orbit coupling, the gap in r²SCAN+rVV10 of a halide of Tl or Pb is typically about 10% too narrow.", "With spin–orbit coupling a gap in r²SCAN+rVV10 is usually too narrow, so it needn't be nearer the real one than the gap without."], "values": {"gap_slope_with_pressure_meV_per_GPa": -55.6, "gap_slope_with_log_volume_eV": 1.21, "least_direct_gap_slope_with_log_volume_eV": 1.19, "hydrostatic_bulk_modulus_GPa": 21.7}, "structure": {"cell": {"a": 9.902, "c": 6.263}, "sites": [["K", "8h", 0.2003, 0.3973, 0], ["Tl", "2a", 0, 0, 0], ["Cl", "2b", 0, 0, 0.5], ["Cl", "8h", 0.1018, 0.6945, 0]], "relaxed_in": "r²SCAN+rVV10", "starting_structure": "a calculated one from the Alexandria database"}, "ground_state": {"method": "r²SCAN+rVV10", "program": "dft", "energy_above_hull_meV_per_atom": 7, "band_gap_eV": 4.44, "band_gap_with_spin_orbit_eV": 3.91, "magnetic_order": "none"}, "notes_on_the_results": {"notes": ["With 2% less and more volume (steps of 0.02 in ln V), and the shape and atoms relaxed, the pressure changes by +0.46 and −0.41 GPa, which is a bulk modulus of 21.7 GPa. Each 1% of volume changes a by 0.33% and c by 0.34%.", "The r²SCAN+rVV10 gap changes by −25 meV when squeezed and by +23 meV when stretched, so dE/d ln V is 1.21 eV and dE/dP is −55.6 meV per GPa.", "The least direct gap changes by −25 meV when squeezed and by +23 meV when stretched, so its dE/d ln V is 1.19 eV and its dE/dP is −54.9 meV per GPa."]}, "run_times": {"this_property": ["r²SCAN+rVV10 relaxation in a fixed cell, 5 runs (10 atoms, 160 k-points): from 8 s (1 step) to 16 s (2 steps) on 16 vCPUs (Intel Xeon), summing to 51 s.", "r²SCAN+rVV10 single point with band energies, 3 runs (10 atoms, 32 k-points, bands at 40 k-points): 17 to 18 s each on 4 vCPUs (Intel Xeon), summing to 53 s.", "Together these used 17 vCPU-minutes."]}}